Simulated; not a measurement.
{"formula": "Sr8Rh2Pd", "space_group": "P-1", "property": "magnetic ground state among collinear orders", "method": {"name": "r²SCAN", "program": "dft", "known_error": "On metals with no moment on V to Ni or in an f shell in our tests, it told rightly whether a magnet has a net moment or is an antiferromagnet in 4 of 7, gave moments to 7 of 18 that have no magnetic order, and made weak magnets' moments several times too large. Its competing phases and elements may have used any of our builds. Put on one zero, their energies agreed within 0.13 meV per atom in nine of ten, but about one magnetic run in fifty ended in another state."}, "notes": ["The moments are spins alone, and a site's is that within a sphere whose radius is about 0.4 of its atom's shortest bond.", "The polarisation is averaged over about 0.1 eV."], "caution": "Some of these results are doubtful; see the notes after them.", "structure": {"cell": {"a": 6.675, "b": 8.069, "c": 8.497, "alpha": 78.14, "beta": 88.51, "gamma": 81.51}, "sites": [["Sr", "2i", 0.199, 0.1911, 0.7008], ["Sr", "2i", 0.2248, 0.1593, 0.2231], ["Sr", "2i", 0.2668, 0.6592, 0.0846], ["Sr", "2i", 0.3141, 0.666, 0.5823], ["Rh", "2i", 0.1398, 0.4543, 0.3982], ["Pd", "1a", 0, 0, 0]], "relaxed_in": "r²SCAN", "starting_structure": "a calculated one from the Alexandria database"}, "values": {"magnetic_order": "ferromagnetic", "kind_of_order_is_decided_in_this_method": false, "net_moment_μB_per_formula_unit": 0.8, "magnetisation_T": 0.021, "site_moments_μB": {"Rh": 0.13}, "spin_polarisation_at_fermi_level_percent": 4, "list_of_orders": [{"order": "parallel spins", "energy_meV_per_magnetic_atom": 0}, {"order": "no moments", "energy_meV_per_magnetic_atom": 9.0}]}, "ground_state": {"method": "r²SCAN", "program": "dft", "energy_above_hull_meV_per_atom": 51}, "notes_on_the_results": {"notes": ["By their coarse meshes of k-points, the list's energies can be several meV off.", "The magnetic order is undecided, since a rougher run with opposed spins, which are slight within the atomic spheres, ended near or below parallel spins and wasn't followed up. The values are for the lowest of the other states. DFT often gives a metal weak moments that the real one lacks, so this one's may not be real.", "No state is clearly lower than this one, of those found from seven collinear starts. The list's distances and energies, per Rh, are from rougher runs with fewer k-points, on the structure relaxed from parallel spins. With the two compared states relaxed and with the full k-points, the best other state lies 9.2 meV per Rh higher. One rougher run, whose opposed spins are slight within the atomic spheres, ended 0.2 meV per Rh above parallel spins, and isn't counted among the other states. So parallel spins may lead by less or not at all."]}}